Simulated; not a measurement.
{"formula": "Tl3TaSe3S", "space_group": "R3m", "property": "relaxed structure and formation energy", "method": {"name": "r²SCAN+rVV10", "program": "our DFT code"}, "notes": ["A learned potential took the relaxation's first steps, and DFT finished it. No distortion of lower symmetry was looked for, except any that an order of spins or orbitals brings, so the crystal may be unstable against one.", "The values with spin–orbit coupling rest on a further run, with no atom moved. All the others leave it out. In our tests on six compounds, our DFT code and VASP differed by 0.01 eV per atom on average in the coupling's effect on the formation energy.", "The hull is built from a list of measured and predicted phases of these elements, in the same method. Most of those were relaxed by a learned potential and then loosely by DFT, which in a few left the potential's cell as it was.", "In our tests the cohesive energies of 22 transition metals missed by 0.4 eV per atom on average, and a compound carries its elements' errors in proportion.", "Without spin–orbit coupling, which lowers free atoms of Tl, Pb, Bi and Po, the cohesive energy is too high.", "Our list of phases has no other structure of this formula, so none was compared.", "The gap in r²SCAN+rVV10 is typically 20 to 30% too narrow, by our tests.", "With spin–orbit coupling a gap in r²SCAN+rVV10 is usually too narrow, so it needn't be nearer the real one than the gap without."], "values": {"formation_energy_eV_per_atom": -0.706, "energy_above_hull_meV_per_atom": 0, "cohesive_energy_eV_per_atom": 4.03, "band_gap_eV": 2.33, "gap_is_direct": true, "least_direct_gap_eV": 2.33, "density_g_per_cm3": 7.38, "volume_Å3_per_atom": 29.92, "magnetic_order": "none", "formation_energy_with_spin_orbit_eV_per_atom": -0.651, "band_gap_with_spin_orbit_eV": 1.91, "least_direct_gap_with_spin_orbit_eV": 2.06, "dimensions_of_bonding": 3, "is_polar": true, "nearest_neighbours_Å": {"Ta–S": 2.26, "Ta–Se": 2.41, "Tl–S": 3.09}, "neighbours": {"Tl": "1 S at 3.09 Å and 3 Se (1 at 3.23 and 2 at 3.24 Å) [TlSSe₃, with angles of 74, 75, 124 and 134°; 1 more Se at 3.59 Å]", "Ta": "1 S at 2.26 Å and 3 Se at 2.41 Å [TaSSe₃ tetrahedron]", "Se": "1 Ta at 2.41 Å and 3 Tl (1 at 3.23 and 2 at 3.24 Å)", "S": "1 Ta at 2.26 Å and 3 Tl at 3.09 Å"}, "shortest_distances_of_other_pairs_Å": {"Tl–Ta": 3.89, "Tl–Tl": 3.92}, "lowest_mixture_of_other_formulas": [{"formula": "Tl3TaSe4", "space_group": "I-43m", "share_of_atoms": 0.5, "formation_energy_eV_per_atom": -0.677, "structure_is_from": "the Materials Project"}, {"formula": "Tl3TaSe2S2", "space_group": "Fmm2", "share_of_atoms": 0.5, "formation_energy_eV_per_atom": -0.736, "structure_is_from": "the Materials Project"}], "energy_above_that_mixture_meV_per_atom": 0}, "structure": {"cell": {"a": 11.182, "c": 6.631}, "sites": [["Tl", "9b", 0.1596, 0.8404, 0], ["Ta", "3a", 0, 0, 0.6434], ["Se", "9b", 0.1178, 0.8822, 0.5282], ["S", "3a", 0, 0, 0.9839]], "relaxed_in": "r²SCAN+rVV10", "before_relaxation": {"source": "a calculated one from the Open Quantum Materials Database", "space_group": "R3m", "cell": {"a": 11.347, "c": 6.894}, "sites": [["Tl", "9b", 0.1652, 0.8348, 0], ["Ta", "3a", 0, 0, 0.6643], ["Se", "9b", 0.1164, 0.8836, 0.5471], ["S", "3a", 0, 0, 0.9934]]}}, "notes_on_the_results": {"notes": ["Through its 3 Se and 1 S, Tl shares edges with 2 Ta, and corners with 8 Tl (Tl–S/Se–Tl 116 to 128°). Through its 3 Se and 1 S, Ta shares edges with 6 Tl.", "The formation energy is relative to hcp Tl, bcc Ta, trigonal Se and orthorhombic S₈.", "The relaxed crystal is itself among the listed phases, one from OQMD.", "No moments survive from a start with parallel spins.", "The band gap is direct, at the zone-boundary point k = (0.5, 0, 0.5). Here k is in the reciprocal axes of the conventional cell."], "on_the_method": {"known_error": "On compounds with a large volume per atom in our tests, it missed measured formation enthalpies by 0.06 eV per atom and volumes by 1.7% on average. Its competing phases and elements may have used any of our builds. Put on one zero, their energies agreed within 0.13 meV per atom in nine of ten, but about one magnetic run in fifty ended in another state."}}, "run_times": {"relaxation_and_ground_state": ["The learned potential PET-MAD, first guess at the structure, which DFT may not use (8 atoms): 14 s on 4 vCPUs (Intel Xeon).", "Our DFT code, r²SCAN+rVV10 single point, 2 runs (8 atoms): 5 s (3×3×3 k-mesh) and 13 s (32 k-points, spin-polarised) on 4 vCPUs.", "Our DFT code, r²SCAN+rVV10 relaxation (8 atoms, 32 k-points, 7 steps): 38 s on 4 vCPUs (Intel Xeon).", "Our DFT code, r²SCAN+rVV10 relaxation (8 atoms, 6×6×6 k-mesh, 2 steps): 7 s on 16 vCPUs (AMD EPYC).", "Our DFT code, r²SCAN+rVV10 single point with band energies, 2 runs (8 atoms, 54 k-points): 13 s (bands at 18 k-points) and 37 s (bands at 38 k-points) on 4 vCPUs (Intel Xeon).", "Our DFT code, r²SCAN+rVV10+SOC single point with band energies, 2 runs (8 atoms, 3×3×3 k-mesh): 6 s (bands at 8 k-points) and 17 s (with a search for the band edges over many further k-points) on 16 vCPUs.", "Together these used 16 vCPU-minutes."]}}